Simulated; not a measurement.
{"formula": "NiCo8S8", "space_group": "Fm-3m", "property": "orbital make-up of the electronic states", "method": {"name": "r²SCAN, with Löwdin's projections of the states", "program": "our DFT code", "known_error": "In our tests on 61 crystals, our DFT code and VASP agreed within 0.05 eV on a centre and 1 point on a share nine times in ten, but another choice of orbitals often changes a share by 10 to 60% of itself, and typically moves a centre by 0.1 eV, or by 0.3 for an early metal's d and 0.7 for a metal's p."}, "notes": ["Our DFT code projects the states on free atoms' orbitals, made orthogonal by Löwdin's method, and our own script averages over energy, so counts and shares are approximate.", "A shell's centre is the mean energy of the middle 80% of its filled states, over all its element's atoms, and its marks are the means around their 10% and 90% points. Its count includes its share of the bonds, so a formally empty shell has one too.", "Energies are from the Fermi level, and states are counted down to −12 eV, or −17 for S 3p. A shell may have gaps between its marks, so its centre is a mean and needn't be a level. Weight in a distant band can pull a mark far out, and the centre too.", "Densities of states are of both spins, and are converged to about 5%, except beside narrow peaks and in dips. Those at the Fermi level are averaged over about 0.1 eV, so beside a steep edge they take in its tail.", "The rest of the states lies in shells that aren't named, such as most elements' outer s, or in no orbital, as between the atoms. Most metals' empty p shells aren't projected on, so their neighbours' counts and shares take in part of that weight."], "caution": "The crystal's structure or ground state is in some doubt; see the notes after the results.", "structure": {"cell": {"a": 9.811}, "sites": [["Ni", "4a", 0, 0, 0], ["Co", "32f", 0.3737, 0.3737, 0.3737], ["S", "8c", 0.25, 0.25, 0.25], ["S", "24e", 0.2427, 0, 0]], "relaxed_in": "r²SCAN", "starting_structure": "a calculated one from the Open Quantum Materials Database"}, "values": {"filled_shells": {"Ni 3d": {"electrons_per_atom": 8.7, "centre_eV": -2.39, "lower_mark_eV": -4.5, "upper_mark_eV": -1.4}, "Co 3d": {"electrons_per_atom": 7.9, "centre_eV": -2.27, "lower_mark_eV": -5.4, "upper_mark_eV": -0.8}, "S 3p": {"electrons_per_atom": 4.5, "centre_eV": -5.7, "lower_mark_eV": -7.3, "upper_mark_eV": -3.0}}, "states_at_the_fermi_level_per_eV_per_atom": 0.4, "mean_states_per_eV_per_atom_in_ranges_from_the_fermi_level": {"−1.5 to 0 eV": 1.07, "−0.3 to 0 eV": 0.33, "0 to 0.3 eV": 0.59, "0 to 1.5 eV": 0.82}, "shares_at_the_fermi_level_percent": {"Co 3d": 69, "S 3p": 19, "Ni 3d": 5, "the rest": 7}, "states_at_the_fermi_level_per_eV_per_atom_of_its_element": {"Ni 3d": 0.35, "Co 3d": 0.59, "S 3p": 0.16}}, "ground_state": {"method": "r²SCAN", "program": "our DFT code", "energy_above_hull_meV_per_atom": 65, "magnetic_order": "antiferromagnetic", "kind_of_order_is_decided_in_this_method": false}, "notes_on_the_results": {"notes": ["Within 1.5 eV of the Fermi level the density of states, per eV and atom and averaged over about 0.1 eV, is highest (2.06) at −1.20 eV. It stays above half of that from −1.88 to −0.88 eV, which reaches beyond those 1.5 eV. Within 1.5 eV of the Fermi level it is lowest (0.33) at −0.15 eV.", "The remaining notes are on the crystal's structure and ground state.", "The magnetic order is undecided, since the lowest states are too close to rank with confidence. DFT often gives a metal weak moments that the real one lacks, so this one's may not be real."]}, "run_times": {"this_property": ["Our DFT code, r²SCAN single point with density of states (17 atoms, 7×7×7 k-mesh, 14×14×14 k-mesh for the density of states, spin-polarised): 3.0 min on 16 vCPUs (AMD EPYC)."]}}